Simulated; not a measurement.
{"material": "amorphous P₁O₂.₁₄N₀.₂₄ on 4H-SiC", "family": "amorphous insulators on GaN and silicon carbide", "design": {"channel": "4H-SiC", "host": "P", "guest": null, "share": 0.4, "nitrogen": 0.1}, "what": "one periodic stack of amorphous P₁O₂.₁₄N₀.₂₄ and 4H-SiC(0001), with two interfaces", "formula": "C120H24N9O76P31Si120", "method": "Quenched from the melt with the learned potential PET-MAD, and partly relaxed in r²SCAN with the channel's inner planes held. The barriers use this stack's line-up, HSE06 edges for the channel, and dielectric-dependent PBE0 edges for the vibrating glass. The channel is two mirrored halves, whose backs are capped with hydrogen and face each other across a gap.", "check_against_measurements": {"summary": "Barriers for holes were compared with 18 photoemission values from three groups, mostly of simple oxides on GaN. A change of insulator within one group's values was 0.63 eV off, against 1.03 eV for predicting no change, but among the metal oxides alone it was hardly better than predicting no change. Barriers for electrons failed the same check (1.6 eV off, no better than no change), and oxynitrides, the interface's own dipole and the other properties are unchecked.", "properties": {"barrier for holes": {"bar": "missed, with an error in a change of 0.63 eV, where 0.5 was allowed and predicting no change gives 1.03", "least_change_taken_as_resolved": "0.65 eV"}}, "failed": {"barrier for electrons": "an error in a change of 1.63 eV, against a bar of 0.50 and 1.60 for predicting no change"}}, "known_limit": "Against 12 measured cases on GaN and SiC, ten of this method's conduction edges were within about 0.8 eV, as often high as low. MgO's was about 3 eV too low, and that of an oxide of Al and Ti 1.5 eV too high. So a change in the barrier for electrons between insulators was no better than predicting none.", "caveats": ["By our own rule, a cell is partly crystallised if its cations' strongest Bragg peak is over half a perfect crystal's. Glassy ones have 0.15 to 0.4 of it, and some lie between.", "The hybrid's gaps of these glasses can miss those of real films by about 2 eV either way. Silica's is 9.9 eV against a measured 8.9 (Afanas'ev and Stesmans, 2000), and MgO's barriers on GaN are 2.3 eV for holes and 0.1 for electrons, against a measured 1.2 and 2.8 (Supardan and colleagues, 2019)."], "quench_ps": 13.8, "partly_crystallised": false, "strongest_bragg_peak_of_the_cations": 0.375, "barriers_ev": {"electrons": 2.728, "holes": 2.812}, "r2scan_gap_at_one_k_point_ev": 1.192, "largest_force_left_ev_angstrom": 0.458, "structure_from_learned_potential": {"lattice_angstrom": [[9.228, 5.328, 0.0], [-9.228, 5.328, 0.0], [0.0, 0.0, 48.273]], "sites_fractional": [["Si", 0.9954, 0.5002, 0.5672], ["Si", 0.1712, 0.8406, 0.5679], ["Si", 0.0016, 0.0045, 0.569], ["Si", 0.1635, 0.3316, 0.5669], ["Si", 0.3382, 0.6694, 0.5672], ["Si", 0.3335, 0.1641, 0.567], ["Si", 0.4963, 0.5017, 0.5685], ["Si", 0.6727, 0.8391, 0.5679], ["Si", 0.4965, 0.0013, 0.5672], ["Si", 0.6707, 0.3388, 0.5674], ["Si", 0.8339, 0.664, 0.5679], ["Si", 0.8373, 0.1683, 0.5674], ["C", 0.1681, 0.6687, 0.5565], ["C", 0.3339, 0.0013, 0.5526], ["C", 0.1693, 0.1686, 0.5543], ["C", 0.3313, 0.4997, 0.5548], ["C", 0.5026, 0.8366, 0.5548], ["C", 0.5004, 0.3361, 0.5561], ["C", 0.6659, 0.6663, 0.5558], ["C", 0.8357, 0.003, 0.554], ["C", 0.668, 0.1683, 0.5561], ["C", 0.8336, 0.5016, 0.5528], ["C", 0.9999, 0.8349, 0.5562], ["C", 0.0003, 0.3363, 0.5541], ["Si", 0.1669, 0.6671, 0.516], ["Si", 0.333, 0.0, 0.5147], ["Si", 0.1669, 0.1666, 0.5155], ["Si", 0.3328, 0.4995, 0.5154], ["Si", 0.5006, 0.8342, 0.5156], ["Si", 0.5, 0.3342, 0.5159], ["Si", 0.6665, 0.6663, 0.516], ["Si", 0.8338, 0.0005, 0.5154], ["Si", 0.6671, 0.1669, 0.5159], ["Si", 0.8333, 0.5002, 0.5148], ["Si", 0.9999, 0.8339, 0.5162], ["Si", 0.9998, 0.3337, 0.5152], ["C", 0.1667, 0.5, 0.5026], ["C", 0.3333, 0.8333, 0.5026], ["C", 0.1667, 1.0, 0.5026], ["C", 0.3333, 0.3333, 0.5026], ["C", 0.5, 0.6667, 0.5026], ["C", 0.5, 0.1667, 0.5026], ["C", 0.6667, 0.5, 0.5026], ["C", 0.8333, 0.8333, 0.5026], ["C", 0.6667, 1.0, 0.5026], ["C", 0.8333, 0.3333, 0.5026], ["C", 0.0, 0.6667, 0.5026], ["C", 0.0, 0.1667, 0.5026], ["Si", 0.1667, 0.5, 0.4634], ["Si", 0.3333, 0.8333, 0.4634], ["Si", 0.1667, 1.0, 0.4634], ["Si", 0.3333, 0.3333, 0.4634], ["Si", 0.5, 0.6667, 0.4634], ["Si", 0.5, 0.1667, 0.4634], ["Si", 0.6667, 0.5, 0.4634], ["Si", 0.8333, 0.8333, 0.4634], ["Si", 0.6667, 1.0, 0.4634], ["Si", 0.8333, 0.3333, 0.4634], ["Si", 0.0, 0.6667, 0.4634], ["Si", 0.0, 0.1667, 0.4634], ["C", 0.1667, 0.6667, 0.4503], ["C", 0.3333, 0.0, 0.4503], ["C", 0.1667, 0.1667, 0.4503], ["C", 0.3333, 0.5, 0.4503], ["C", 0.5, 0.8333, 0.4503], ["C", 0.5, 0.3333, 0.4503], ["C", 0.6667, 0.6667, 0.4503], ["C", 0.8333, 0.0, 0.4503], ["C", 0.6667, 0.1667, 0.4503], ["C", 0.8333, 0.5, 0.4503], ["C", 0.0, 0.8333, 0.4503], ["C", 0.0, 0.3333, 0.4503], ["Si", 0.1667, 0.6667, 0.4112], ["Si", 0.3333, 0.0, 0.4112], ["Si", 0.1667, 0.1667, 0.4112], ["Si", 0.3333, 0.5, 0.4112], ["Si", 0.5, 0.8333, 0.4112], ["Si", 0.5, 0.3333, 0.4112], ["Si", 0.6667, 0.6667, 0.4112], ["Si", 0.8333, 0.0, 0.4112], ["Si", 0.6667, 0.1667, 0.4112], ["Si", 0.8333, 0.5, 0.4112], ["Si", 0.0, 0.8333, 0.4112], ["Si", 0.0, 0.3333, 0.4112], ["C", 1.0, 0.5, 0.3983], ["C", 0.1667, 0.8333, 0.3983], ["C", 0.0, 0.0, 0.3983], ["C", 0.1667, 0.3333, 0.3983], ["C", 0.3333, 0.6667, 0.3983], ["C", 0.3333, 0.1667, 0.3983], ["C", 0.5, 0.5, 0.3983], ["C", 0.6667, 0.8333, 0.3983], ["C", 0.5, 1.0, 0.3983], ["C", 0.6667, 0.3333, 0.3983], ["C", 0.8333, 0.6667, 0.3983], ["C", 0.8333, 0.1667, 0.3983], ["Si", 1.0, 0.5, 0.3591], ["Si", 0.1667, 0.8333, 0.3591], ["Si", 0.0, 0.0, 0.3591], ["Si", 0.1667, 0.3333, 0.3591], ["Si", 0.3333, 0.6667, 0.3591], ["Si", 0.3333, 0.1667, 0.3591], ["Si", 0.5, 0.5, 0.3591], ["Si", 0.6667, 0.8333, 0.3591], ["Si", 0.5, 1.0, 0.3591], ["Si", 0.6667, 0.3333, 0.3591], ["Si", 0.8333, 0.6667, 0.3591], ["Si", 0.8333, 0.1667, 0.3591], ["C", 0.1667, 0.6667, 0.346], ["C", 0.3333, 0.0, 0.346], ["C", 0.1667, 0.1667, 0.346], ["C", 0.3333, 0.5, 0.346], ["C", 0.5, 0.8333, 0.346], ["C", 0.5, 0.3333, 0.346], ["C", 0.6667, 0.6667, 0.346], ["C", 0.8333, 0.0, 0.346], ["C", 0.6667, 0.1667, 0.346], ["C", 0.8333, 0.5, 0.346], ["C", 0.0, 0.8333, 0.346], ["C", 0.0, 0.3333, 0.346], ["H", 0.1667, 0.6667, 0.3238], ["H", 0.3333, 0.0, 0.3238], ["H", 0.1667, 0.1667, 0.3238], ["H", 0.3333, 0.5, 0.3238], ["H", 0.5, 0.8333, 0.3238], ["H", 0.5, 0.3333, 0.3238], ["H", 0.6667, 0.6667, 0.3238], ["H", 0.8333, 0.0, 0.3238], ["H", 0.6667, 0.1667, 0.3238], ["H", 0.8333, 0.5, 0.3238], ["H", 0.0, 0.8333, 0.3238], ["H", 0.0, 0.3333, 0.3238], ["Si", 0.9985, 0.4992, 0.0007], ["Si", 0.1643, 0.8327, 0.0017], ["Si", 0.0048, 0.9962, 0.0014], ["Si", 0.1646, 0.3321, 0.0016], ["Si", 0.3276, 0.6612, 0.0002], ["Si", 0.3359, 0.169, 0.9972], ["Si", 0.499, 0.4998, 0.9998], ["Si", 0.6725, 0.8416, 0.9991], ["Si", 0.4941, 0.0002, 0.9984], ["Si", 0.6664, 0.3381, 0.0001], ["Si", 0.8394, 0.6717, 0.0007], ["Si", 0.8345, 0.166, 0.0004], ["C", 0.1666, 0.6668, 0.0139], ["C", 0.3326, 0.9999, 0.0128], ["C", 0.1676, 0.167, 0.0126], ["C", 0.3336, 0.4995, 0.0136], ["C", 0.4987, 0.8332, 0.0107], ["C", 0.5014, 0.3365, 0.0131], ["C", 0.6679, 0.6702, 0.0112], ["C", 0.8373, 0.0014, 0.0134], ["C", 0.6644, 0.1664, 0.0114], ["C", 0.8333, 0.5018, 0.0132], ["C", 0.0007, 0.8325, 0.0157], ["C", 0.9973, 0.3313, 0.0141], ["Si", 0.1668, 0.6668, 0.0525], ["Si", 0.3336, 0.0004, 0.0518], ["Si", 0.1672, 0.1667, 0.0519], ["Si", 0.3335, 0.4998, 0.0524], ["Si", 0.4994, 0.8333, 0.0514], ["Si", 0.4999, 0.3338, 0.0519], ["Si", 0.6669, 0.6674, 0.0516], ["Si", 0.8344, 0.0003, 0.0523], ["Si", 0.6656, 0.1666, 0.0516], ["Si", 0.8333, 0.5004, 0.0522], ["Si", 0.0002, 0.8331, 0.0534], ["Si", 0.9992, 0.3325, 0.0526], ["C", 0.1667, 0.5, 0.0651], ["C", 0.3333, 0.8333, 0.0651], ["C", 0.1667, 1.0, 0.0651], ["C", 0.3333, 0.3333, 0.0651], ["C", 0.5, 0.6667, 0.0651], ["C", 0.5, 0.1667, 0.0651], ["C", 0.6667, 0.5, 0.0651], ["C", 0.8333, 0.8333, 0.0651], ["C", 0.6667, 1.0, 0.0651], ["C", 0.8333, 0.3333, 0.0651], ["C", 0.0, 0.6667, 0.0651], ["C", 0.0, 0.1667, 0.0651], ["Si", 0.1667, 0.5, 0.1043], ["Si", 0.3333, 0.8333, 0.1043], ["Si", 0.1667, 1.0, 0.1043], ["Si", 0.3333, 0.3333, 0.1043], ["Si", 0.5, 0.6667, 0.1043], ["Si", 0.5, 0.1667, 0.1043], ["Si", 0.6667, 0.5, 0.1043], ["Si", 0.8333, 0.8333, 0.1043], ["Si", 0.6667, 1.0, 0.1043], ["Si", 0.8333, 0.3333, 0.1043], ["Si", 0.0, 0.6667, 0.1043], ["Si", 0.0, 0.1667, 0.1043], ["C", 0.1667, 0.6667, 0.1174], ["C", 0.3333, 0.0, 0.1174], ["C", 0.1667, 0.1667, 0.1174], ["C", 0.3333, 0.5, 0.1174], ["C", 0.5, 0.8333, 0.1174], ["C", 0.5, 0.3333, 0.1174], ["C", 0.6667, 0.6667, 0.1174], ["C", 0.8333, 0.0, 0.1174], ["C", 0.6667, 0.1667, 0.1174], ["C", 0.8333, 0.5, 0.1174], ["C", 0.0, 0.8333, 0.1174], ["C", 0.0, 0.3333, 0.1174], ["Si", 0.1667, 0.6667, 0.1565], ["Si", 0.3333, 0.0, 0.1565], ["Si", 0.1667, 0.1667, 0.1565], ["Si", 0.3333, 0.5, 0.1565], ["Si", 0.5, 0.8333, 0.1565], ["Si", 0.5, 0.3333, 0.1565], ["Si", 0.6667, 0.6667, 0.1565], ["Si", 0.8333, 0.0, 0.1565], ["Si", 0.6667, 0.1667, 0.1565], ["Si", 0.8333, 0.5, 0.1565], ["Si", 0.0, 0.8333, 0.1565], ["Si", 0.0, 0.3333, 0.1565], ["C", 1.0, 0.5, 0.1694], ["C", 0.1667, 0.8333, 0.1694], ["C", 0.0, 0.0, 0.1694], ["C", 0.1667, 0.3333, 0.1694], ["C", 0.3333, 0.6667, 0.1694], ["C", 0.3333, 0.1667, 0.1694], ["C", 0.5, 0.5, 0.1694], ["C", 0.6667, 0.8333, 0.1694], ["C", 0.5, 1.0, 0.1694], ["C", 0.6667, 0.3333, 0.1694], ["C", 0.8333, 0.6667, 0.1694], ["C", 0.8333, 0.1667, 0.1694], ["Si", 1.0, 0.5, 0.2086], ["Si", 0.1667, 0.8333, 0.2086], ["Si", 0.0, 0.0, 0.2086], ["Si", 0.1667, 0.3333, 0.2086], ["Si", 0.3333, 0.6667, 0.2086], ["Si", 0.3333, 0.1667, 0.2086], ["Si", 0.5, 0.5, 0.2086], ["Si", 0.6667, 0.8333, 0.2086], ["Si", 0.5, 1.0, 0.2086], ["Si", 0.6667, 0.3333, 0.2086], ["Si", 0.8333, 0.6667, 0.2086], ["Si", 0.8333, 0.1667, 0.2086], ["C", 0.1667, 0.6667, 0.2217], ["C", 0.3333, 0.0, 0.2217], ["C", 0.1667, 0.1667, 0.2217], ["C", 0.3333, 0.5, 0.2217], ["C", 0.5, 0.8333, 0.2217], ["C", 0.5, 0.3333, 0.2217], ["C", 0.6667, 0.6667, 0.2217], ["C", 0.8333, 0.0, 0.2217], ["C", 0.6667, 0.1667, 0.2217], ["C", 0.8333, 0.5, 0.2217], ["C", 0.0, 0.8333, 0.2217], ["C", 0.0, 0.3333, 0.2217], ["H", 0.1667, 0.6667, 0.2439], ["H", 0.3333, 0.0, 0.2439], ["H", 0.1667, 0.1667, 0.2439], ["H", 0.3333, 0.5, 0.2439], ["H", 0.5, 0.8333, 0.2439], ["H", 0.5, 0.3333, 0.2439], ["H", 0.6667, 0.6667, 0.2439], ["H", 0.8333, 0.0, 0.2439], ["H", 0.6667, 0.1667, 0.2439], ["H", 0.8333, 0.5, 0.2439], ["H", 0.0, 0.8333, 0.2439], ["H", 0.0, 0.3333, 0.2439], ["P", 0.5212, 0.0303, 0.9326], ["P", 0.9206, 0.2361, 0.7246], ["O", 0.694, 0.8796, 0.9655], ["P", 0.8308, 0.4969, 0.6156], ["O", 0.7772, 0.1997, 0.7331], ["O", 0.3637, 0.684, 0.904], ["O", 0.9992, 0.1859, 0.6448], ["O", 0.6586, 0.017, 0.9274], ["O", 0.1395, 0.3163, 0.6013], ["O", 0.9749, 0.5031, 0.768], ["O", 0.3022, 0.5096, 0.6422], ["N", 0.5001, 0.6901, 0.7749], ["O", 0.2361, 0.0119, 0.8109], ["O", 0.9921, 0.1628, 0.7433], ["O", 0.4702, 0.2189, 0.8254], ["O", 0.5462, 0.7019, 0.6398], ["P", 0.0086, 0.8309, 0.953], ["O", 0.2002, 0.2748, 0.682], ["O", 0.3399, 0.4056, 0.7636], ["O", 0.9867, 0.7341, 0.8521], ["P", 0.337, 0.0059, 0.6155], ["O", 0.0494, 0.3998, 0.7266], ["O", 0.9692, 0.0984, 0.8124], ["O", 0.1489, 0.4712, 0.925], ["P", 0.7828, 0.0157, 0.9458], ["O", 0.5934, 0.7632, 0.6929], ["O", 0.1404, 0.8264, 0.968], ["O", 0.5731, 0.4165, 0.9255], ["O", 0.4463, 0.9761, 0.8131], ["N", 0.7741, 0.8527, 0.786], ["P", 0.6202, 0.713, 0.7972], ["O", 0.6647, 0.9782, 0.6416], ["P", 0.3367, 0.1793, 0.8067], ["O", 0.199, 0.8712, 0.6012], ["P", 0.4554, 0.7238, 0.7055], ["N", 0.0108, 0.4926, 0.9664], ["N", 0.0927, 0.3465, 0.833], ["O", 0.2508, 0.2517, 0.8137], ["O", 0.8939, 0.0249, 0.9276], ["O", 0.1099, 0.1265, 0.8576], ["P", 0.7, 0.8657, 0.6348], ["O", 0.5658, 0.1902, 0.9274], ["O", 0.1937, 0.764, 0.821], ["O", 0.3735, 0.4579, 0.9195], ["O", 0.9355, 0.1965, 0.6934], ["O", 0.1616, 0.3554, 0.9677], ["O", 0.0852, 0.5577, 0.8547], ["P", 0.4916, 0.7072, 0.8494], ["O", 0.2132, 0.4383, 0.8795], ["O", 0.077, 0.4215, 0.6674], ["O", 0.8677, 0.6966, 0.9671], ["N", 0.4145, 0.8226, 0.724], ["O", 0.8339, 0.6348, 0.6015], ["O", 0.6923, 0.3634, 0.601], ["P", 0.1899, 0.49, 0.849], ["O", 0.0505, 0.0129, 0.7724], ["O", 0.4919, 0.5019, 0.9658], ["P", 0.6758, 0.3564, 0.9342], ["O", 0.127, 0.6574, 0.727], ["P", 0.111, 0.7154, 0.8505], ["O", 0.34, 0.1433, 0.6006], ["O", 0.364, 0.6687, 0.6012], ["O", 0.2961, 0.6263, 0.9661], ["O", 0.4699, 0.0011, 0.6006], ["O", 0.5915, 0.7933, 0.8239], ["N", 0.0093, 0.0339, 0.6031], ["N", 0.3334, 0.6126, 0.837], ["O", 0.869, 0.179, 0.6014], ["O", 0.2322, 0.5595, 0.7624], ["O", 0.811, 0.4157, 0.9193], ["O", 0.3416, 0.0123, 0.6452], ["O", 0.8279, 0.1493, 0.9663], ["P", 0.0038, 0.1682, 0.6128], ["O", 0.2682, 0.8635, 0.7723], ["P", 0.0578, 0.0595, 0.7401], ["O", 0.4431, 0.0533, 0.8627], ["O", 0.6826, 0.8403, 0.6006], ["P", 0.4, 0.905, 0.8796], ["P", 0.5284, 0.1091, 0.8344], ["O", 0.9637, 0.4924, 0.6007], ["P", 0.3837, 0.5724, 0.7568], ["N", 0.2967, 0.6603, 0.6863], ["P", 0.2097, 0.5762, 0.6585], ["P", 0.3755, 0.2939, 0.7491], ["P", 0.2837, 0.8939, 0.8014], ["P", 0.0693, 0.271, 0.6727], ["O", 0.236, 0.8088, 0.8722], ["O", 0.8255, 0.4895, 0.6453], ["O", 0.6803, 0.3594, 0.9664], ["P", 0.5309, 0.5323, 0.9343], ["O", 0.4817, 0.9899, 0.9635], ["O", 0.996, 0.945, 0.7201], ["O", 0.548, 0.6426, 0.8686], ["O", 0.8187, 0.8477, 0.6449], ["O", 0.2198, 0.8743, 0.6967], ["O", 0.2278, 0.1682, 0.7378], ["P", 0.2657, 0.7786, 0.7082], ["P", 0.1449, 0.4872, 0.957], ["O", 0.4963, 0.8579, 0.8639], ["O", 0.6832, 0.1741, 0.8345], ["P", 0.93, 0.9503, 0.7963], ["O", 0.6296, 0.6813, 0.9272], ["N", 0.4056, 0.9401, 0.9107], ["P", 0.4257, 0.5994, 0.6214], ["O", 0.0101, 0.9661, 0.9681], ["O", 0.4694, 0.505, 0.6035], ["O", 0.4989, 0.3462, 0.7312], ["O", 0.0146, 0.8292, 0.9232], ["O", 0.4094, 0.5758, 0.7253], ["P", 0.085, 0.5323, 0.7476], ["O", 0.6268, 0.5851, 0.806], ["P", 0.2889, 0.5277, 0.906], ["O", 0.3956, 0.2157, 0.7772], ["O", 0.166, 0.6552, 0.6403], ["O", 0.3502, 0.1749, 0.9653], ["P", 0.0964, 0.2026, 0.8339]]}, "structure_after_r2scan": {"lattice_angstrom": [[9.228, 5.328, 0.0], [-9.228, 5.328, 0.0], [0.0, 0.0, 48.273]], "sites_fractional": [["Si", 0.9958, 0.4997, 0.5668], ["Si", 0.1706, 0.8396, 0.5677], ["Si", 0.0006, 0.0038, 0.5689], ["Si", 0.1633, 0.3312, 0.5666], ["Si", 0.3361, 0.6685, 0.5668], ["Si", 0.3333, 0.1639, 0.5671], ["Si", 0.4967, 0.5031, 0.5687], ["Si", 0.6717, 0.8386, 0.5677], ["Si", 0.4962, 0.0003, 0.5674], ["Si", 0.6706, 0.3383, 0.5676], ["Si", 0.8344, 0.6634, 0.5678], ["Si", 0.8367, 0.168, 0.5672], ["C", 0.1674, 0.6683, 0.5561], ["C", 0.334, 0.0012, 0.5527], ["C", 0.1692, 0.1679, 0.5544], ["C", 0.3312, 0.4994, 0.5548], ["C", 0.5016, 0.8356, 0.5549], ["C", 0.5003, 0.3366, 0.5565], ["C", 0.6666, 0.6667, 0.556], ["C", 0.8347, 0.0021, 0.5539], ["C", 0.6673, 0.1677, 0.5562], ["C", 0.8331, 0.5006, 0.5527], ["C", 0.9998, 0.8345, 0.5562], ["C", 0.0001, 0.3357, 0.5539], ["Si", 0.1668, 0.6671, 0.5159], ["Si", 0.3331, 0.9999, 0.5148], ["Si", 0.167, 0.1665, 0.5156], ["Si", 0.3328, 0.4993, 0.5154], ["Si", 0.5004, 0.8342, 0.5157], ["Si", 0.5001, 0.3344, 0.5161], ["Si", 0.6666, 0.6662, 0.5161], ["Si", 0.8336, 0.0003, 0.5155], ["Si", 0.667, 0.1666, 0.516], ["Si", 0.8331, 0.4999, 0.5148], ["Si", 0.9999, 0.8338, 0.5162], ["Si", 0.9998, 0.3336, 0.5152], ["C", 0.1667, 0.5, 0.5026], ["C", 0.3333, 0.8333, 0.5026], ["C", 0.1667, 1.0, 0.5026], ["C", 0.3333, 0.3333, 0.5026], ["C", 0.5, 0.6667, 0.5026], ["C", 0.5, 0.1667, 0.5026], ["C", 0.6667, 0.5, 0.5026], ["C", 0.8333, 0.8333, 0.5026], ["C", 0.6667, 1.0, 0.5026], ["C", 0.8333, 0.3333, 0.5026], ["C", 0.0, 0.6667, 0.5026], ["C", 0.0, 0.1667, 0.5026], ["Si", 0.1667, 0.5, 0.4634], ["Si", 0.3333, 0.8333, 0.4634], ["Si", 0.1667, 1.0, 0.4634], ["Si", 0.3333, 0.3333, 0.4634], ["Si", 0.5, 0.6667, 0.4634], ["Si", 0.5, 0.1667, 0.4634], ["Si", 0.6667, 0.5, 0.4634], ["Si", 0.8333, 0.8333, 0.4634], ["Si", 0.6667, 1.0, 0.4634], ["Si", 0.8333, 0.3333, 0.4634], ["Si", 0.0, 0.6667, 0.4634], ["Si", 0.0, 0.1667, 0.4634], ["C", 0.1667, 0.6667, 0.4503], ["C", 0.3333, 0.0, 0.4503], ["C", 0.1667, 0.1667, 0.4503], ["C", 0.3333, 0.5, 0.4503], ["C", 0.5, 0.8333, 0.4503], ["C", 0.5, 0.3333, 0.4503], ["C", 0.6667, 0.6667, 0.4503], ["C", 0.8333, 0.0, 0.4503], ["C", 0.6667, 0.1667, 0.4503], ["C", 0.8333, 0.5, 0.4503], ["C", 0.0, 0.8333, 0.4503], ["C", 0.0, 0.3333, 0.4503], ["Si", 0.1667, 0.6667, 0.4112], ["Si", 0.3333, 0.0, 0.4112], ["Si", 0.1667, 0.1667, 0.4112], ["Si", 0.3333, 0.5, 0.4112], ["Si", 0.5, 0.8333, 0.4112], ["Si", 0.5, 0.3333, 0.4112], ["Si", 0.6667, 0.6667, 0.4112], ["Si", 0.8333, 0.0, 0.4112], ["Si", 0.6667, 0.1667, 0.4112], ["Si", 0.8333, 0.5, 0.4112], ["Si", 0.0, 0.8333, 0.4112], ["Si", 0.0, 0.3333, 0.4112], ["C", 1.0, 0.5, 0.3983], ["C", 0.1667, 0.8333, 0.3983], ["C", 0.0, 0.0, 0.3983], ["C", 0.1667, 0.3333, 0.3983], ["C", 0.3333, 0.6667, 0.3983], ["C", 0.3333, 0.1667, 0.3983], ["C", 0.5, 0.5, 0.3983], ["C", 0.6667, 0.8333, 0.3983], ["C", 0.5, 1.0, 0.3983], ["C", 0.6667, 0.3333, 0.3983], ["C", 0.8333, 0.6667, 0.3983], ["C", 0.8333, 0.1667, 0.3983], ["Si", 1.0, 0.5, 0.3591], ["Si", 0.1667, 0.8333, 0.3591], ["Si", 0.0, 0.0, 0.3591], ["Si", 0.1667, 0.3333, 0.3591], ["Si", 0.3333, 0.6667, 0.3591], ["Si", 0.3333, 0.1667, 0.3591], ["Si", 0.5, 0.5, 0.3591], ["Si", 0.6667, 0.8333, 0.3591], ["Si", 0.5, 1.0, 0.3591], ["Si", 0.6667, 0.3333, 0.3591], ["Si", 0.8333, 0.6667, 0.3591], ["Si", 0.8333, 0.1667, 0.3591], ["C", 0.1667, 0.6667, 0.346], ["C", 0.3333, 0.0, 0.346], ["C", 0.1667, 0.1667, 0.346], ["C", 0.3333, 0.5, 0.346], ["C", 0.5, 0.8333, 0.346], ["C", 0.5, 0.3333, 0.346], ["C", 0.6667, 0.6667, 0.346], ["C", 0.8333, 0.0, 0.346], ["C", 0.6667, 0.1667, 0.346], ["C", 0.8333, 0.5, 0.346], ["C", 0.0, 0.8333, 0.346], ["C", 0.0, 0.3333, 0.346], ["H", 0.1667, 0.6667, 0.3238], ["H", 0.3333, 0.0, 0.3238], ["H", 0.1667, 0.1667, 0.3238], ["H", 0.3333, 0.5, 0.3238], ["H", 0.5, 0.8333, 0.3238], ["H", 0.5, 0.3333, 0.3238], ["H", 0.6667, 0.6667, 0.3238], ["H", 0.8333, 0.0, 0.3238], ["H", 0.6667, 0.1667, 0.3238], ["H", 0.8333, 0.5, 0.3238], ["H", 0.0, 0.8333, 0.3238], ["H", 0.0, 0.3333, 0.3238], ["Si", 0.997, 0.4977, 0.0006], ["Si", 0.1637, 0.8319, 0.0016], ["Si", 0.0035, 0.9952, 0.0013], ["Si", 0.1637, 0.3302, 0.0018], ["Si", 0.3264, 0.6598, 0.0001], ["Si", 0.3344, 0.1674, 0.9973], ["Si", 0.4982, 0.4975, 0.9999], ["Si", 0.6707, 0.84, 0.9991], ["Si", 0.4925, 0.9977, 0.9991], ["Si", 0.6647, 0.3348, 1.0], ["Si", 0.8379, 0.6702, 0.0005], ["Si", 0.834, 0.1643, 0.0006], ["C", 0.1657, 0.6659, 0.0137], ["C", 0.3316, 0.9987, 0.0129], ["C", 0.1663, 0.1655, 0.0126], ["C", 0.3331, 0.4982, 0.0134], ["C", 0.4974, 0.831, 0.0108], ["C", 0.5006, 0.3346, 0.013], ["C", 0.6667, 0.669, 0.011], ["C", 0.8359, 0.9995, 0.0133], ["C", 0.6639, 0.1646, 0.0113], ["C", 0.8314, 0.4999, 0.0128], ["C", 0.9997, 0.8313, 0.0155], ["C", 0.9965, 0.3301, 0.0141], ["Si", 0.1667, 0.6668, 0.0523], ["Si", 0.3332, 1.0, 0.0518], ["Si", 0.1667, 0.1664, 0.0518], ["Si", 0.3335, 0.4996, 0.0523], ["Si", 0.4989, 0.8325, 0.0515], ["Si", 0.4999, 0.3334, 0.0518], ["Si", 0.6668, 0.6672, 0.0515], ["Si", 0.8343, 1.0, 0.0523], ["Si", 0.6656, 0.1662, 0.0516], ["Si", 0.833, 0.5002, 0.052], ["Si", 1.0, 0.8329, 0.0532], ["Si", 0.999, 0.3322, 0.0525], ["C", 0.1667, 0.5, 0.0651], ["C", 0.3333, 0.8333, 0.0651], ["C", 0.1667, 1.0, 0.0651], ["C", 0.3333, 0.3333, 0.0651], ["C", 0.5, 0.6667, 0.0651], ["C", 0.5, 0.1667, 0.0651], ["C", 0.6667, 0.5, 0.0651], ["C", 0.8333, 0.8333, 0.0651], ["C", 0.6667, 1.0, 0.0651], ["C", 0.8333, 0.3333, 0.0651], ["C", 0.0, 0.6667, 0.0651], ["C", 0.0, 0.1667, 0.0651], ["Si", 0.1667, 0.5, 0.1043], ["Si", 0.3333, 0.8333, 0.1043], ["Si", 0.1667, 1.0, 0.1043], ["Si", 0.3333, 0.3333, 0.1043], ["Si", 0.5, 0.6667, 0.1043], ["Si", 0.5, 0.1667, 0.1043], ["Si", 0.6667, 0.5, 0.1043], ["Si", 0.8333, 0.8333, 0.1043], ["Si", 0.6667, 1.0, 0.1043], ["Si", 0.8333, 0.3333, 0.1043], ["Si", 0.0, 0.6667, 0.1043], ["Si", 0.0, 0.1667, 0.1043], ["C", 0.1667, 0.6667, 0.1174], ["C", 0.3333, 0.0, 0.1174], ["C", 0.1667, 0.1667, 0.1174], ["C", 0.3333, 0.5, 0.1174], ["C", 0.5, 0.8333, 0.1174], ["C", 0.5, 0.3333, 0.1174], ["C", 0.6667, 0.6667, 0.1174], ["C", 0.8333, 0.0, 0.1174], ["C", 0.6667, 0.1667, 0.1174], ["C", 0.8333, 0.5, 0.1174], ["C", 0.0, 0.8333, 0.1174], ["C", 0.0, 0.3333, 0.1174], ["Si", 0.1667, 0.6667, 0.1565], ["Si", 0.3333, 0.0, 0.1565], ["Si", 0.1667, 0.1667, 0.1565], ["Si", 0.3333, 0.5, 0.1565], ["Si", 0.5, 0.8333, 0.1565], ["Si", 0.5, 0.3333, 0.1565], ["Si", 0.6667, 0.6667, 0.1565], ["Si", 0.8333, 0.0, 0.1565], ["Si", 0.6667, 0.1667, 0.1565], ["Si", 0.8333, 0.5, 0.1565], ["Si", 0.0, 0.8333, 0.1565], ["Si", 0.0, 0.3333, 0.1565], ["C", 1.0, 0.5, 0.1694], ["C", 0.1667, 0.8333, 0.1694], ["C", 0.0, 0.0, 0.1694], ["C", 0.1667, 0.3333, 0.1694], ["C", 0.3333, 0.6667, 0.1694], ["C", 0.3333, 0.1667, 0.1694], ["C", 0.5, 0.5, 0.1694], ["C", 0.6667, 0.8333, 0.1694], ["C", 0.5, 1.0, 0.1694], ["C", 0.6667, 0.3333, 0.1694], ["C", 0.8333, 0.6667, 0.1694], ["C", 0.8333, 0.1667, 0.1694], ["Si", 1.0, 0.5, 0.2086], ["Si", 0.1667, 0.8333, 0.2086], ["Si", 0.0, 0.0, 0.2086], ["Si", 0.1667, 0.3333, 0.2086], ["Si", 0.3333, 0.6667, 0.2086], ["Si", 0.3333, 0.1667, 0.2086], ["Si", 0.5, 0.5, 0.2086], ["Si", 0.6667, 0.8333, 0.2086], ["Si", 0.5, 1.0, 0.2086], ["Si", 0.6667, 0.3333, 0.2086], ["Si", 0.8333, 0.6667, 0.2086], ["Si", 0.8333, 0.1667, 0.2086], ["C", 0.1667, 0.6667, 0.2217], ["C", 0.3333, 0.0, 0.2217], ["C", 0.1667, 0.1667, 0.2217], ["C", 0.3333, 0.5, 0.2217], ["C", 0.5, 0.8333, 0.2217], ["C", 0.5, 0.3333, 0.2217], ["C", 0.6667, 0.6667, 0.2217], ["C", 0.8333, 0.0, 0.2217], ["C", 0.6667, 0.1667, 0.2217], ["C", 0.8333, 0.5, 0.2217], ["C", 0.0, 0.8333, 0.2217], ["C", 0.0, 0.3333, 0.2217], ["H", 0.1667, 0.6667, 0.2439], ["H", 0.3333, 0.0, 0.2439], ["H", 0.1667, 0.1667, 0.2439], ["H", 0.3333, 0.5, 0.2439], ["H", 0.5, 0.8333, 0.2439], ["H", 0.5, 0.3333, 0.2439], ["H", 0.6667, 0.6667, 0.2439], ["H", 0.8333, 0.0, 0.2439], ["H", 0.6667, 0.1667, 0.2439], ["H", 0.8333, 0.5, 0.2439], ["H", 0.0, 0.8333, 0.2439], ["H", 0.0, 0.3333, 0.2439], ["P", 0.5106, 0.02, 0.9334], ["P", 0.9146, 0.2259, 0.7238], ["O", 0.689, 0.8786, 0.9653], ["P", 0.8347, 0.4969, 0.6156], ["O", 0.7759, 0.1557, 0.7374], ["O", 0.3494, 0.6599, 0.901], ["O", 0.0052, 0.1893, 0.6445], ["O", 0.6565, 0.0245, 0.928], ["O", 0.1393, 0.3154, 0.6012], ["O", 0.9719, 0.5042, 0.7694], ["O", 0.3003, 0.509, 0.6427], ["N", 0.4771, 0.6412, 0.7753], ["O", 0.207, 0.9744, 0.8069], ["O", 0.0278, 0.1831, 0.7376], ["O", 0.4272, 0.1813, 0.8278], ["O", 0.5349, 0.7155, 0.6399], ["P", 0.0077, 0.8306, 0.9529], ["O", 0.1825, 0.27, 0.6855], ["O", 0.3163, 0.3641, 0.7601], ["O", 0.9595, 0.6919, 0.8549], ["P", 0.3349, 0.0039, 0.6156], ["O", 0.016, 0.3948, 0.7252], ["O", 0.9377, 0.0698, 0.81], ["O", 0.141, 0.4608, 0.9252], ["P", 0.779, 0.0146, 0.9457], ["O", 0.5893, 0.741, 0.694], ["O", 0.1392, 0.8261, 0.9677], ["O", 0.5775, 0.4172, 0.9247], ["O", 0.4242, 0.9528, 0.8145], ["N", 0.7528, 0.808, 0.7862], ["P", 0.5936, 0.6725, 0.7985], ["O", 0.7106, 0.9864, 0.6443], ["P", 0.3089, 0.1423, 0.8057], ["O", 0.1981, 0.8693, 0.6013], ["P", 0.4521, 0.7069, 0.7064], ["N", 0.0075, 0.4897, 0.9661], ["N", 0.0742, 0.3142, 0.8338], ["O", 0.2158, 0.2116, 0.8098], ["O", 0.8838, 0.0193, 0.9264], ["O", 0.0793, 0.0761, 0.8532], ["P", 0.7085, 0.8558, 0.6345], ["O", 0.5378, 0.1748, 0.9276], ["O", 0.177, 0.7402, 0.825], ["O", 0.3646, 0.442, 0.9199], ["O", 0.9168, 0.1965, 0.6917], ["O", 0.159, 0.3522, 0.9677], ["O", 0.0652, 0.5224, 0.8561], ["P", 0.4717, 0.681, 0.8498], ["O", 0.1966, 0.4056, 0.8804], ["O", 0.0736, 0.4228, 0.6671], ["O", 0.8664, 0.6953, 0.9666], ["N", 0.4179, 0.8073, 0.7259], ["O", 0.8365, 0.6327, 0.6012], ["O", 0.6951, 0.363, 0.6014], ["P", 0.1708, 0.4574, 0.8504], ["O", 0.0143, 0.9936, 0.7679], ["O", 0.4911, 0.4951, 0.9656], ["P", 0.663, 0.3385, 0.9339], ["O", 0.1301, 0.6531, 0.7282], ["P", 0.0879, 0.6806, 0.8538], ["O", 0.3384, 0.1414, 0.6008], ["O", 0.3539, 0.6642, 0.601], ["O", 0.293, 0.6225, 0.9656], ["O", 0.4686, 0.9992, 0.601], ["O", 0.5654, 0.7614, 0.8229], ["N", 0.0049, 0.0324, 0.6031], ["N", 0.313, 0.579, 0.8378], ["O", 0.8691, 0.1805, 0.6013], ["O", 0.2113, 0.519, 0.761], ["O", 0.7937, 0.3793, 0.9184], ["O", 0.3387, 0.0097, 0.6453], ["O", 0.8312, 0.148, 0.9662], ["P", 0.0026, 0.1685, 0.6125], ["O", 0.2535, 0.8101, 0.7748], ["P", 0.0541, 0.0516, 0.7347], ["O", 0.4024, 0.0122, 0.8643], ["O", 0.6759, 0.844, 0.6006], ["P", 0.3755, 0.8671, 0.882], ["P", 0.4949, 0.0786, 0.8375], ["O", 0.9667, 0.492, 0.6005], ["P", 0.363, 0.533, 0.7557], ["N", 0.2973, 0.6576, 0.687], ["P", 0.2096, 0.5773, 0.6589], ["P", 0.3674, 0.2595, 0.7482], ["P", 0.2634, 0.8569, 0.803], ["P", 0.0597, 0.2708, 0.6728], ["O", 0.2087, 0.7688, 0.8762], ["O", 0.8351, 0.4908, 0.6454], ["O", 0.6728, 0.3482, 0.9658], ["P", 0.5256, 0.5249, 0.9343], ["O", 0.4752, 0.9828, 0.9642], ["O", 0.9765, 0.9393, 0.7148], ["O", 0.538, 0.6242, 0.8684], ["O", 0.8031, 0.7989, 0.6413], ["O", 0.2333, 0.8789, 0.7006], ["O", 0.2233, 0.1229, 0.7372], ["P", 0.2723, 0.7743, 0.7101], ["P", 0.1412, 0.483, 0.9572], ["O", 0.4707, 0.8305, 0.8626], ["O", 0.6503, 0.1531, 0.8383], ["P", 0.8875, 0.9502, 0.7882], ["O", 0.6138, 0.6742, 0.9262], ["N", 0.3968, 0.9146, 0.9124], ["P", 0.4222, 0.6033, 0.6214], ["O", 0.0071, 0.9649, 0.9678], ["O", 0.4725, 0.5132, 0.604], ["O", 0.4942, 0.3134, 0.7313], ["O", 0.0141, 0.8286, 0.9231], ["O", 0.3958, 0.5505, 0.7245], ["P", 0.0745, 0.5235, 0.7479], ["O", 0.6104, 0.5526, 0.8086], ["P", 0.2761, 0.505, 0.9061], ["O", 0.3853, 0.1899, 0.7776], ["O", 0.1687, 0.6601, 0.6413], ["O", 0.3451, 0.1722, 0.9654], ["P", 0.0761, 0.1708, 0.8321]]}, "definitions": "The barrier for holes is the channel's valence edge less the insulator's, and that for electrons is the insulator's conduction edge less the channel's. By our own rule, the glass's valence edge passes over one filled level for every 20 anions, which in oxides usually puts it 0.2 to 0.7 eV under the highest, and with nitrogen can put it further. Its conduction edge passes over up to as many empty levels that are spread over fewer than ten atoms.", "run_times": ["r²SCAN and HSE06 on the channel's crystal (8 atoms): 8 s on 16 vCPUs (Intel Xeon).", "melt, quench and vibrations of the glass with PET-MAD, 6 runs (115 atoms): 1,892 to 2,780 s each on 4 vCPUs (AMD EPYC).", "r²SCAN relaxation of the glass in the DFT code, 4 runs (115 atoms): 360 to 850 s each on 16 vCPUs (AMD EPYC, Intel Xeon).", "levels of the glass in the DFT code, once with HSE06 and twice with dielectric-dependent PBE0, 4 runs (115 atoms): 270 to 405 s each on 16 vCPUs (AMD EPYC).", "r²SCAN relaxation of the glass in the DFT code, with no result, 2 runs: 661 to 1,967 s each on 16 vCPUs (AMD EPYC).", "melt and quench of the insulator on the channel with PET-MAD, 10 runs (284 atoms): 868 to 2,137 s each on 16 vCPUs (AMD EPYC, Intel Xeon).", "r²SCAN relaxation of the stack in the DFT code, 10 runs (380 atoms): 439 to 1,037 s each on 16 vCPUs (Intel Xeon)."]}